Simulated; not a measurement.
{"series": "Core levels after adsorption of compounds of Sn on bare Cu(111)", "what_changes": "the ligands", "about": "These values are gathered from the members' own records, and the series may have further members that aren't given here. A pair of members is compared in the methods that have both. The methods disagree on it if two put it in opposite orders, each by more than any stated margin, and it's otherwise too close to tell if one is within that margin. Signs are counted likewise. A percentage is null where the mean size is within the margin. Agreement between methods doesn't show that they're right.", "quantities": [{"quantity": "Sn 3d5/2 binding energy from the Fermi level, in eV", "methods_and_checks": ["Plane-wave PAW DFT in VASP 6.6.1, as the difference of total energies with and without a core hole, corrected on a surface for the hole's periodic images. Each functional takes the same structure, which r²SCAN+rVV10 in our DFT code relaxed, mostly from a learned potential's proposal. Each element's binding energies are tied to one measured line, so the functionals' agreement on their size shows little, and it's their changes between members that test them. The runs have a frozen core, and on our test molecules r²SCAN's 2p shifts of Al, Si, P and S were on average 6 to 7% larger than all-electron PySCF's, by up to 0.6 eV, and some metals' were off by as large a share or more. A small shift whose initial- and final-state parts nearly cancel can be off by a larger one. A member with unlike atoms of an element gives the sort that its note names. Unless the quantity names an element, that atom can be of another element from one member to the next, as the one that binds comes first. Outside metals each face has its own zero, its vacuum level, so a change of binding energy between faces includes that of their potentials, and spectra wouldn't show it as it stands. Members can differ in their site and coverage, and their own records have the known errors."], "members": [{"member": "SnF4", "note": "3d5/2 of Sn in SnF4, bonded to 4 F; its own record has a doubt; its sort is unchecked against measurements", "r²SCAN": 486.74, "RPBE": 486.55, "PBEsol": 486.46}, {"member": "Sn(OMe)4", "note": "3d5/2 of Sn in Sn(OMe)4, bonded to 4 O, and to Cu of the surface; its own record has a doubt; its sort is unchecked against measurements", "r²SCAN": 485.48, "RPBE": 485.41, "PBEsol": 485.33}, {"member": "Sn(NMe2)4", "note": "3d5/2 of Sn in Sn(NMe2)4, bonded to 4 N, and to 2 Cu of the surface; its own record has a doubt; its sort is unchecked against measurements", "r²SCAN": 485.09, "RPBE": 485.06, "PBEsol": 484.99}], "agreement": {"margin": 0.1, "all methods": {"on_each_member's_sign": {"agree": 3, "disagree": 0}, "on_each_pair's_order": {"agree": 3, "disagree": 0}}, "RPBE against r²SCAN": {"on_each_member's_sign": {"agree": 3, "disagree": 0}, "on_each_pair's_order": {"agree": 3, "disagree": 0}, "mean_difference": -0.0967, "mean_absolute_difference_as_percent_of_the_mean_size": 0.0, "mean_absolute_difference_in_changes_between_members_as_percent_of_their_mean_size": 9.7}, "PBEsol against r²SCAN": {"on_each_member's_sign": {"agree": 3, "disagree": 0}, "on_each_pair's_order": {"agree": 3, "disagree": 0}, "mean_difference": -0.177, "mean_absolute_difference_as_percent_of_the_mean_size": 0.0, "mean_absolute_difference_in_changes_between_members_as_percent_of_their_mean_size": 10.9}}}, {"quantity": "shift of the named atom's line from the free molecule's, in eV", "methods_and_checks": ["Plane-wave PAW DFT in VASP 6.6.1, as the difference of total energies with and without a core hole, corrected on a surface for the hole's periodic images. Each functional takes the same structure, which r²SCAN+rVV10 in our DFT code relaxed, mostly from a learned potential's proposal. Each element's binding energies are tied to one measured line, so the functionals' agreement on their size shows little, and it's their changes between members that test them. The runs have a frozen core, and on our test molecules r²SCAN's 2p shifts of Al, Si, P and S were on average 6 to 7% larger than all-electron PySCF's, by up to 0.6 eV, and some metals' were off by as large a share or more. A small shift whose initial- and final-state parts nearly cancel can be off by a larger one. A member with unlike atoms of an element gives the sort that its note names. Unless the quantity names an element, that atom can be of another element from one member to the next, as the one that binds comes first. Outside metals each face has its own zero, its vacuum level, so a change of binding energy between faces includes that of their potentials, and spectra wouldn't show it as it stands. Members can differ in their site and coverage, and their own records have the known errors."], "members": [{"member": "SnF4", "note": "3d5/2 of Sn in SnF4, bonded to 4 F; counted from free SnF4's Sn bonded to 4 F; its own record has a doubt; its sort is unchecked against measurements", "r²SCAN": -4.53, "RPBE": -4.61, "PBEsol": -4.49}, {"member": "Sn(OMe)4", "note": "3d5/2 of Sn in Sn(OMe)4, bonded to 4 O, and to Cu of the surface; counted from free Sn(OMe)4's Sn bonded to 4 O; its own record has a doubt; its sort is unchecked against measurements", "r²SCAN": -2.51, "RPBE": -2.58, "PBEsol": -2.39}, {"member": "Sn(NMe2)4", "note": "3d5/2 of Sn in Sn(NMe2)4, bonded to 4 N, and to 2 Cu of the surface; counted from free Sn(NMe2)4's Sn bonded to 4 N; its own record has a doubt; its sort is unchecked against measurements", "r²SCAN": -1.54, "RPBE": -1.66, "PBEsol": -1.41}], "agreement": {"margin": 0.1, "all methods": {"on_each_member's_sign": {"agree": 3, "disagree": 0}, "on_each_pair's_order": {"agree": 3, "disagree": 0}}, "RPBE against r²SCAN": {"on_each_member's_sign": {"agree": 3, "disagree": 0}, "on_each_pair's_order": {"agree": 3, "disagree": 0}, "mean_difference": -0.09, "mean_absolute_difference_as_percent_of_the_mean_size": 3.1, "mean_absolute_difference_in_changes_between_members_as_percent_of_their_mean_size": 1.7}, "PBEsol against r²SCAN": {"on_each_member's_sign": {"agree": 3, "disagree": 0}, "on_each_pair's_order": {"agree": 3, "disagree": 0}, "mean_difference": 0.0967, "mean_absolute_difference_as_percent_of_the_mean_size": 3.4, "mean_absolute_difference_in_changes_between_members_as_percent_of_their_mean_size": 3.0}}}, {"quantity": "shift from the substrate's own line, of a surface atom that the species has changed, in eV", "methods_and_checks": ["Plane-wave PAW DFT in VASP 6.6.1, as the difference of total energies with and without a core hole, corrected on a surface for the hole's periodic images. Each functional takes the same structure, which r²SCAN+rVV10 in our DFT code relaxed, mostly from a learned potential's proposal. Each element's binding energies are tied to one measured line, so the functionals' agreement on their size shows little, and it's their changes between members that test them. The runs have a frozen core, and on our test molecules r²SCAN's 2p shifts of Al, Si, P and S were on average 6 to 7% larger than all-electron PySCF's, by up to 0.6 eV, and some metals' were off by as large a share or more. A small shift whose initial- and final-state parts nearly cancel can be off by a larger one. A member with unlike atoms of an element gives the sort that its note names. Unless the quantity names an element, that atom can be of another element from one member to the next, as the one that binds comes first. Outside metals each face has its own zero, its vacuum level, so a change of binding energy between faces includes that of their potentials, and spectra wouldn't show it as it stands. Members can differ in their site and coverage, and their own records have the known errors."], "members": [{"member": "SnF4", "note": "2p3/2 of surface Cu bonded to 9 Cu, and to F of the species; its own record has a doubt; its sort is unchecked against measurements", "r²SCAN": -0.4, "RPBE": -0.41, "PBEsol": -0.42}, {"member": "Sn(OMe)4", "note": "2p3/2 of surface Cu bonded to 9 Cu, and to O of the species; its own record has a doubt; its sort is unchecked against measurements", "r²SCAN": -0.4, "RPBE": -0.4, "PBEsol": -0.4}, {"member": "Sn(NMe2)4", "note": "2p3/2 of surface Cu bonded to 9 Cu, and to N of the species; its own record has a doubt; its sort is unchecked against measurements", "r²SCAN": -0.32, "RPBE": -0.31, "PBEsol": -0.3}], "agreement": {"margin": 0.1, "all methods": {"on_each_member's_sign": {"agree": 3, "disagree": 0}, "on_each_pair's_order": {"agree": 0, "disagree": 0, "too_close_to_tell": 3}}, "RPBE against r²SCAN": {"on_each_member's_sign": {"agree": 3, "disagree": 0}, "on_each_pair's_order": {"agree": 0, "disagree": 0, "too_close_to_tell": 3}, "mean_difference": 0.0, "mean_absolute_difference_as_percent_of_the_mean_size": 1.8, "mean_absolute_difference_in_changes_between_members_as_percent_of_their_mean_size": null}, "PBEsol against r²SCAN": {"on_each_member's_sign": {"agree": 3, "disagree": 0}, "on_each_pair's_order": {"agree": 0, "disagree": 0, "too_close_to_tell": 3}, "mean_difference": 0.0, "mean_absolute_difference_as_percent_of_the_mean_size": 3.6, "mean_absolute_difference_in_changes_between_members_as_percent_of_their_mean_size": null}}}, {"quantity": "C 1s binding energy from the Fermi level, in eV", "methods_and_checks": ["Plane-wave PAW DFT in VASP 6.6.1, as the difference of total energies with and without a core hole, corrected on a surface for the hole's periodic images. Each functional takes the same structure, which r²SCAN+rVV10 in our DFT code relaxed, mostly from a learned potential's proposal. Each element's binding energies are tied to one measured line, so the functionals' agreement on their size shows little, and it's their changes between members that test them. The runs have a frozen core, and on our test molecules r²SCAN's 2p shifts of Al, Si, P and S were on average 6 to 7% larger than all-electron PySCF's, by up to 0.6 eV, and some metals' were off by as large a share or more. A small shift whose initial- and final-state parts nearly cancel can be off by a larger one. A member with unlike atoms of an element gives the sort that its note names. Unless the quantity names an element, that atom can be of another element from one member to the next, as the one that binds comes first. Outside metals each face has its own zero, its vacuum level, so a change of binding energy between faces includes that of their potentials, and spectra wouldn't show it as it stands. Members can differ in their site and coverage, and their own records have the known errors."], "members": [{"member": "Sn(OMe)4", "note": "1s of C in Sn(OMe)4, bonded to 3 H and O; its own record has a doubt; its sort is unchecked against measurements. With a hole in every cell the work function is under 2 eV, so the species probably draws too many electrons.", "r²SCAN": 286.29, "RPBE": 286.35, "PBEsol": 286.21}, {"member": "Sn(NMe2)4", "note": "1s of C in Sn(NMe2)4, bonded to 3 H and N; its own record has a doubt; its sort is unchecked against measurements", "r²SCAN": 285.18, "RPBE": 285.21, "PBEsol": 285.18}], "agreement": {"margin": 0.1, "all methods": {"on_each_member's_sign": {"agree": 2, "disagree": 0}, "on_each_pair's_order": {"agree": 1, "disagree": 0}}, "RPBE against r²SCAN": {"on_each_member's_sign": {"agree": 2, "disagree": 0}, "on_each_pair's_order": {"agree": 1, "disagree": 0}, "mean_difference": 0.045, "mean_absolute_difference_as_percent_of_the_mean_size": 0.0, "mean_absolute_difference_in_changes_between_members_as_percent_of_their_mean_size": 2.7}, "PBEsol against r²SCAN": {"on_each_member's_sign": {"agree": 2, "disagree": 0}, "on_each_pair's_order": {"agree": 1, "disagree": 0}, "mean_difference": -0.04, "mean_absolute_difference_as_percent_of_the_mean_size": 0.0, "mean_absolute_difference_in_changes_between_members_as_percent_of_their_mean_size": 7.2}}}]}